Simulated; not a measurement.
{"material": "amorphous LuTaO₄ on Ge", "family": "amorphous insulators on silicon, germanium and other cubic channels", "design": {"channel": "Ge", "host": "Lu", "guest": "Ta", "share": 0.5, "nitrogen": 0}, "what": "one periodic stack of amorphous LuTaO₄ and Ge(001), with two interfaces", "formula": "Lu20Ta20Ge88O96", "method": "A stack is periodic, with two abrupt interfaces on Ge(001), and has no native oxide, interlayer, hydrogen or fixed charge. The insulator has just enough extra anions to take the electrons of the faces' cut bonds. The insulator was melted and quenched between the faces by the learned potential PET-MAD, with every mass set to 25 u, under restraints that keep the channel whole, its back bonds free of anions, the anions apart and the film unpolarised. Then r²SCAN relaxed it for up to about eight steps at one k-point, with the channel's inner planes held, and lined up the two sides by the potentials at their atoms. The insulator's edges are medians over 6 cells of the glass alone, which PET-MAD quenched and r²SCAN relaxed. They are from PBE0 with 1/ε∞ of exact exchange, in one snapshot of PET-MAD's zero-point and 300 K vibrations. The channel's edges are HSE06's at r²SCAN's lattice, with the valence edge raised as spin–orbit coupling raises r²SCAN's. The code is our DFT code, but for the channel's lattice and spin–orbit shift and the glass's ε∞, which are VASP's.", "check_against_measurements": {"summary": "This method failed its check, against internal photoemission from one group on 12 channels and photoemission from seven groups on silicon. Between channels, a change in the insulator's conduction edge over the channel's valence edge was 0.68 eV off (root mean square), where 0.5 was allowed and predicting no change gives 0.70. A change of insulator was 0.69 eV off for electrons, against 0.64, and 0.87 for holes, against 0.92. Without silica, both were about twice as far off as predicting no change. Against internal photoemission, the conduction edges of insulators other than silica lay 0.5 eV too low on silicon, on average, and 0.5 eV too high on germanium. Barriers for holes were 0.7 eV too high on average, and Al₂O₃'s and HfO₂'s on silicon 0.9 to 2.3 eV too high. Nine of the alloy channels weren't compared, SiGe among them. The channel's gap, which the barrier for electrons subtracts, is unchecked, as are the density, the permittivity and the bonds.", "properties": {}}, "caveats": ["The potential feels no long-range field, and it sets where the ions near the interface end up, and so the interface's dipole. Melting eight pairs again in r²SCAN moved their mean barriers by up to 0.7 eV, and the standard errors leave that out.", "A stack has a gap if r²SCAN gives it over 0.3 eV at its one k-point. The others are averaged in, and the mean is unsound if they are the majority.", "By our own rule, a cell is partly crystallised if its cations' strongest Bragg peak is over half a perfect crystal's. Glassy ones have 0.15 to 0.4 of it, and some lie between.", "The hybrid's gaps of these glasses can miss those of real films by about 2 eV either way. Silica's is 9.9 eV against a measured 8.9 (Afanas'ev and Stesmans, 2000)."], "this_stack": {"electron_barrier_ev": 2.335, "hole_barrier_ev": 3.016, "r2scan_gap_at_one_k_point_ev": 0.938}, "mean_of_all_stacks": {"electron_barrier_ev": 2.409, "hole_barrier_ev": 2.942, "percent_with_a_gap": 100.0}, "partly_crystallised": false, "strongest_bragg_peak_of_the_cations": 0.16, "mean_atom_of_the_channel_faces": {"bonds_to_insulator_anions": 2.0, "bonds_to_insulator_cations": 0.0, "bonds_along_the_face": 0.0, "share_with_under_four_bonds": 0.0}, "largest_force_left_ev_angstrom": 0.185, "quench_ps": 13.8, "structure_from_learned_potential": {"lattice_angstrom": [[11.361, 0.0, 0.0], [0.0, 11.361, 0.0], [0.0, 0.0, 31.273]], "sites_fractional": [["Ge", 0.9588, 0.9815, 0.4579], ["Ge", 0.2659, 0.2617, 0.4417], ["Ge", 0.9927, 0.4754, 0.4579], ["Ge", 0.2706, 0.7515, 0.4514], ["Ge", 0.4656, 0.9752, 0.4622], ["Ge", 0.7685, 0.2742, 0.4633], ["Ge", 0.466, 0.4665, 0.4484], ["Ge", 0.7599, 0.7635, 0.4546], ["Ge", 0.1182, 0.3754, 0.4051], ["Ge", 0.3787, 0.1111, 0.4071], ["Ge", 0.1175, 0.8747, 0.4148], ["Ge", 0.3738, 0.6175, 0.4029], ["Ge", 0.6265, 0.3675, 0.4119], ["Ge", 0.8613, 0.1286, 0.4119], ["Ge", 0.6185, 0.8785, 0.4126], ["Ge", 0.8765, 0.6193, 0.4135], ["Ge", 0.9939, 0.2436, 0.364], ["Ge", 0.2431, 0.9938, 0.3645], ["Ge", 0.9988, 0.7464, 0.3665], ["Ge", 0.2434, 0.4983, 0.3607], ["Ge", 0.5042, 0.2441, 0.3643], ["Ge", 0.7433, 0.0003, 0.3651], ["Ge", 0.5022, 0.7512, 0.3637], ["Ge", 0.7485, 0.4985, 0.3661], ["Ge", 0.125, 0.125, 0.3179], ["Ge", 0.375, 0.375, 0.3179], ["Ge", 0.125, 0.625, 0.3179], ["Ge", 0.375, 0.875, 0.3179], ["Ge", 0.625, 0.125, 0.3179], ["Ge", 0.875, 0.375, 0.3179], ["Ge", 0.625, 0.625, 0.3179], ["Ge", 0.875, 0.875, 0.3179], ["Ge", 0.0, 0.0, 0.2725], ["Ge", 0.25, 0.25, 0.2725], ["Ge", 0.0, 0.5, 0.2725], ["Ge", 0.25, 0.75, 0.2725], ["Ge", 0.5, 0.0, 0.2725], ["Ge", 0.75, 0.25, 0.2725], ["Ge", 0.5, 0.5, 0.2725], ["Ge", 0.75, 0.75, 0.2725], ["Ge", 0.125, 0.375, 0.227], ["Ge", 0.375, 0.125, 0.227], ["Ge", 0.125, 0.875, 0.227], ["Ge", 0.375, 0.625, 0.227], ["Ge", 0.625, 0.375, 0.227], ["Ge", 0.875, 0.125, 0.227], ["Ge", 0.625, 0.875, 0.227], ["Ge", 0.875, 0.625, 0.227], ["Ge", 0.0, 0.25, 0.1816], ["Ge", 0.25, 0.0, 0.1816], ["Ge", 0.0, 0.75, 0.1816], ["Ge", 0.25, 0.5, 0.1816], ["Ge", 0.5, 0.25, 0.1816], ["Ge", 0.75, 0.0, 0.1816], ["Ge", 0.5, 0.75, 0.1816], ["Ge", 0.75, 0.5, 0.1816], ["Ge", 0.125, 0.125, 0.1362], ["Ge", 0.375, 0.375, 0.1362], ["Ge", 0.125, 0.625, 0.1362], ["Ge", 0.375, 0.875, 0.1362], ["Ge", 0.625, 0.125, 0.1362], ["Ge", 0.875, 0.375, 0.1362], ["Ge", 0.625, 0.625, 0.1362], ["Ge", 0.875, 0.875, 0.1362], ["Ge", 0.0038, 0.0013, 0.0879], ["Ge", 0.2445, 0.2528, 0.0902], ["Ge", 0.9965, 0.5088, 0.0894], ["Ge", 0.2421, 0.754, 0.0901], ["Ge", 0.5014, 0.0039, 0.0913], ["Ge", 0.7507, 0.2487, 0.0883], ["Ge", 0.5083, 0.4983, 0.093], ["Ge", 0.7504, 0.7494, 0.0888], ["Ge", 0.1238, 0.3869, 0.0455], ["Ge", 0.374, 0.1269, 0.0472], ["Ge", 0.1291, 0.8818, 0.0387], ["Ge", 0.3806, 0.626, 0.0537], ["Ge", 0.6321, 0.3848, 0.0436], ["Ge", 0.883, 0.1303, 0.0416], ["Ge", 0.6315, 0.886, 0.0461], ["Ge", 0.8746, 0.6297, 0.0393], ["Ge", 0.998, 0.2725, 0.9979], ["Ge", 0.2931, 0.9805, 0.9957], ["Ge", 0.9787, 0.7789, 0.9932], ["Ge", 0.2839, 0.4884, 0.0056], ["Ge", 0.4821, 0.2728, 0.0058], ["Ge", 0.7697, 0.9912, 0.9962], ["Ge", 0.4896, 0.7634, 0.0102], ["Ge", 0.7814, 0.4725, 0.9919], ["O", 0.8883, 0.3662, 0.9737], ["O", 0.2782, 0.0403, 0.9435], ["O", 0.1371, 0.637, 0.7251], ["O", 0.2919, 0.4051, 0.8151], ["O", 0.3176, 0.1472, 0.6651], ["O", 0.4137, 0.9777, 0.7198], ["O", 0.7077, 0.7419, 0.8091], ["Lu", 0.0774, 0.845, 0.5928], ["O", 0.5036, 0.3379, 0.5718], ["O", 0.7442, 0.3133, 0.6761], ["O", 0.3788, 0.8452, 0.4798], ["Ta", 0.7013, 0.5611, 0.7999], ["Lu", 0.4383, 0.6588, 0.5311], ["O", 0.2401, 0.4435, 0.9036], ["O", 0.4497, 0.071, 0.6004], ["O", 0.106, 0.4738, 0.587], ["Lu", 0.9089, 0.1031, 0.7545], ["O", 0.9611, 0.0155, 0.6037], ["O", 0.1757, 0.6256, 0.8572], ["Ta", 0.5233, 0.0816, 0.7572], ["O", 0.2567, 0.6578, 0.4967], ["Ta", 0.8621, 0.7856, 0.7866], ["Ta", 0.811, 0.4275, 0.7114], ["O", 0.979, 0.0572, 0.5093], ["O", 0.4127, 0.2159, 0.8921], ["O", 0.8629, 0.0963, 0.6785], ["Ta", 0.1622, 0.6645, 0.7837], ["O", 0.7073, 0.7552, 0.6157], ["Lu", 0.3822, 0.2455, 0.8292], ["Ta", 0.8161, 0.4228, 0.8824], ["O", 0.0085, 0.7244, 0.8083], ["O", 0.7078, 0.008, 0.5499], ["O", 0.5992, 0.7322, 0.6855], ["O", 0.364, 0.3578, 0.469], ["O", 0.952, 0.3144, 0.8752], ["O", 0.7075, 0.1704, 0.6118], ["Lu", 0.0785, 0.8186, 0.7023], ["Ta", 0.2906, 0.6075, 0.9046], ["Lu", 0.0781, 0.4471, 0.7261], ["Ta", 0.535, 0.7349, 0.6313], ["Lu", 0.2347, 0.9864, 0.7951], ["O", 0.2243, 0.3395, 0.7108], ["O", 0.2918, 0.3661, 0.63], ["O", 0.7039, 0.5609, 0.8623], ["O", 0.6748, 0.8164, 0.8991], ["Lu", 0.5463, 0.5474, 0.7026], ["O", 0.1885, 0.993, 0.5535], ["Lu", 0.2522, 0.2517, 0.925], ["Ta", 0.0338, 0.0664, 0.6559], ["O", 0.9361, 0.5229, 0.6889], ["Lu", 0.5868, 0.1473, 0.9049], ["O", 0.857, 0.9448, 0.7846], ["O", 0.517, 0.8087, 0.5655], ["O", 0.551, 0.1645, 0.811], ["O", 0.5187, 0.5443, 0.4909], ["O", 0.5094, 0.1844, 0.6995], ["Ta", 0.4429, 0.0252, 0.6635], ["Ta", 0.3258, 0.932, 0.891], ["Lu", 0.3709, 0.9289, 0.5669], ["O", 0.4456, 0.6079, 0.8884], ["O", 0.5512, 0.598, 0.7729], ["O", 0.7077, 0.2925, 0.8796], ["O", 0.5289, 0.3996, 0.8206], ["O", 0.2718, 0.7824, 0.9081], ["O", 0.7256, 0.2228, 0.514], ["Ta", 0.7075, 0.1504, 0.6728], ["O", 0.0258, 0.7005, 0.5524], ["Ta", 0.4171, 0.4877, 0.7902], ["O", 0.7411, 0.5035, 0.9377], ["O", 0.567, 0.6687, 0.9774], ["O", 0.1591, 0.2421, 0.8618], ["Ta", 0.1257, 0.1311, 0.5316], ["O", 0.9294, 0.3229, 0.7352], ["Lu", 0.1067, 0.4313, 0.8538], ["O", 0.9404, 0.0475, 0.8886], ["O", 0.4205, 0.8679, 0.6375], ["Ta", 0.1495, 0.3212, 0.5994], ["Ta", 0.006, 0.1572, 0.8511], ["Lu", 0.0114, 0.7059, 0.8812], ["O", 0.434, 0.6095, 0.6509], ["O", 0.02, 0.2331, 0.5633], ["O", 0.5437, 0.5902, 0.5852], ["O", 0.1485, 0.9487, 0.6472], ["O", 0.8242, 0.6034, 0.7638], ["O", 0.0683, 0.0925, 0.7989], ["Ta", 0.444, 0.4611, 0.6021], ["Ta", 0.3642, 0.2981, 0.6854], ["O", 0.0943, 0.2262, 0.9592], ["O", 0.8714, 0.186, 0.815], ["O", 0.3606, 0.3612, 0.9808], ["O", 0.9002, 0.7868, 0.7261], ["O", 0.6984, 0.1449, 0.742], ["O", 0.2061, 0.0121, 0.8622], ["Lu", 0.618, 0.6452, 0.9152], ["O", 0.5606, 0.2016, 0.967], ["O", 0.6882, 0.7225, 0.5009], ["O", 0.6863, 0.4217, 0.7547], ["O", 0.9517, 0.5339, 0.882], ["O", 0.3971, 0.867, 0.9822], ["O", 0.728, 0.0378, 0.9441], ["O", 0.1813, 0.169, 0.4775], ["O", 0.7039, 0.019, 0.8592], ["O", 0.8678, 0.8819, 0.9706], ["O", 0.3247, 0.5273, 0.5642], ["Lu", 0.8416, 0.1257, 0.5621], ["O", 0.3581, 0.1215, 0.7779], ["O", 0.8894, 0.3688, 0.4767], ["O", 0.4869, 0.9789, 0.8953], ["O", 0.3248, 0.6324, 0.7895], ["O", 0.1742, 0.8294, 0.7656], ["O", 0.0913, 0.5049, 0.7896], ["O", 0.9879, 0.7667, 0.6451], ["O", 0.8632, 0.8694, 0.4778], ["Lu", 0.5716, 0.882, 0.84], ["O", 0.0811, 0.2252, 0.6446], ["Ta", 0.7984, 0.9383, 0.8961], ["Lu", 0.8226, 0.6962, 0.6702], ["Lu", 0.7022, 0.8293, 0.5544], ["O", 0.6111, 0.0096, 0.6671], ["O", 0.375, 0.885, 0.8337], ["O", 0.716, 0.5398, 0.678], ["Lu", 0.5693, 0.1595, 0.558], ["O", 0.4253, 0.4146, 0.7366], ["O", 0.5801, 0.9439, 0.7766], ["O", 0.4905, 0.394, 0.6587], ["O", 0.8828, 0.8274, 0.8628], ["O", 0.239, 0.24, 0.5588], ["O", 0.4663, 0.0386, 0.5139], ["O", 0.8078, 0.4261, 0.8205], ["O", 0.0787, 0.5117, 0.5023], ["Lu", 0.7041, 0.2717, 0.805], ["O", 0.2695, 0.597, 0.9649], ["Ta", 0.1559, 0.6072, 0.5467], ["O", 0.2412, 0.7503, 0.5734], ["O", 0.0417, 0.0129, 0.7137], ["O", 0.0319, 0.7228, 0.9462]]}, "structure_after_r2scan": {"lattice_angstrom": [[11.361, 0.0, 0.0], [0.0, 11.361, 0.0], [0.0, 0.0, 31.273]], "sites_fractional": [["Ge", 0.9571, 0.9721, 0.4595], ["Ge", 0.268, 0.2644, 0.439], ["Ge", 0.9999, 0.4814, 0.4554], ["Ge", 0.2834, 0.7556, 0.4506], ["Ge", 0.4759, 0.9837, 0.4561], ["Ge", 0.7801, 0.2778, 0.4618], ["Ge", 0.4772, 0.4573, 0.4477], ["Ge", 0.7531, 0.7611, 0.4509], ["Ge", 0.1211, 0.3785, 0.4034], ["Ge", 0.3789, 0.115, 0.4042], ["Ge", 0.1189, 0.87, 0.4167], ["Ge", 0.3848, 0.6182, 0.4044], ["Ge", 0.6333, 0.3635, 0.4094], ["Ge", 0.8698, 0.1261, 0.413], ["Ge", 0.6231, 0.8819, 0.4086], ["Ge", 0.8772, 0.6199, 0.4125], ["Ge", 0.9967, 0.2442, 0.3632], ["Ge", 0.2418, 0.9926, 0.3643], ["Ge", 0.9998, 0.7473, 0.3658], ["Ge", 0.2494, 0.5029, 0.3609], ["Ge", 0.5058, 0.2451, 0.3623], ["Ge", 0.7493, 0.0053, 0.3636], ["Ge", 0.5042, 0.7521, 0.362], ["Ge", 0.7503, 0.4992, 0.3646], ["Ge", 0.125, 0.125, 0.3179], ["Ge", 0.375, 0.375, 0.3179], ["Ge", 0.125, 0.625, 0.3179], ["Ge", 0.375, 0.875, 0.3179], ["Ge", 0.625, 0.125, 0.3179], ["Ge", 0.875, 0.375, 0.3179], ["Ge", 0.625, 0.625, 0.3179], ["Ge", 0.875, 0.875, 0.3179], ["Ge", 0.0, 0.0, 0.2725], ["Ge", 0.25, 0.25, 0.2725], ["Ge", 0.0, 0.5, 0.2725], ["Ge", 0.25, 0.75, 0.2725], ["Ge", 0.5, 0.0, 0.2725], ["Ge", 0.75, 0.25, 0.2725], ["Ge", 0.5, 0.5, 0.2725], ["Ge", 0.75, 0.75, 0.2725], ["Ge", 0.125, 0.375, 0.227], ["Ge", 0.375, 0.125, 0.227], ["Ge", 0.125, 0.875, 0.227], ["Ge", 0.375, 0.625, 0.227], ["Ge", 0.625, 0.375, 0.227], ["Ge", 0.875, 0.125, 0.227], ["Ge", 0.625, 0.875, 0.227], ["Ge", 0.875, 0.625, 0.227], ["Ge", 0.0, 0.25, 0.1816], ["Ge", 0.25, 0.0, 0.1816], ["Ge", 0.0, 0.75, 0.1816], ["Ge", 0.25, 0.5, 0.1816], ["Ge", 0.5, 0.25, 0.1816], ["Ge", 0.75, 0.0, 0.1816], ["Ge", 0.5, 0.75, 0.1816], ["Ge", 0.75, 0.5, 0.1816], ["Ge", 0.125, 0.125, 0.1362], ["Ge", 0.375, 0.375, 0.1362], ["Ge", 0.125, 0.625, 0.1362], ["Ge", 0.375, 0.875, 0.1362], ["Ge", 0.625, 0.125, 0.1362], ["Ge", 0.875, 0.375, 0.1362], ["Ge", 0.625, 0.625, 0.1362], ["Ge", 0.875, 0.875, 0.1362], ["Ge", 0.0008, 0.0021, 0.0887], ["Ge", 0.243, 0.2528, 0.0916], ["Ge", 0.995, 0.5083, 0.09], ["Ge", 0.2411, 0.7529, 0.0906], ["Ge", 0.5009, 0.0032, 0.0924], ["Ge", 0.7474, 0.2505, 0.0886], ["Ge", 0.5063, 0.5005, 0.0931], ["Ge", 0.7488, 0.7485, 0.0898], ["Ge", 0.1189, 0.3816, 0.0467], ["Ge", 0.3717, 0.1268, 0.0494], ["Ge", 0.1231, 0.879, 0.0399], ["Ge", 0.375, 0.6229, 0.0529], ["Ge", 0.6256, 0.3843, 0.043], ["Ge", 0.8752, 0.1273, 0.0422], ["Ge", 0.625, 0.8802, 0.0472], ["Ge", 0.8698, 0.6273, 0.04], ["Ge", 0.9892, 0.2705, 1.0], ["Ge", 0.2858, 0.9828, 0.0001], ["Ge", 0.9741, 0.7733, 0.995], ["Ge", 0.2784, 0.4792, 0.007], ["Ge", 0.476, 0.2688, 0.0068], ["Ge", 0.7633, 0.9824, 0.9988], ["Ge", 0.4817, 0.7623, 0.0101], ["Ge", 0.7738, 0.4737, 0.9918], ["O", 0.8809, 0.3668, 0.9768], ["O", 0.2695, 0.0419, 0.9478], ["O", 0.1474, 0.6369, 0.7257], ["O", 0.2845, 0.4067, 0.8135], ["O", 0.3502, 0.1677, 0.656], ["O", 0.3899, 0.9891, 0.7101], ["O", 0.7194, 0.7312, 0.8039], ["Lu", 0.0986, 0.8509, 0.5887], ["O", 0.511, 0.3323, 0.5746], ["O", 0.761, 0.3291, 0.6714], ["O", 0.3826, 0.8623, 0.4765], ["Ta", 0.696, 0.557, 0.7965], ["Lu", 0.4818, 0.6418, 0.5248], ["O", 0.2198, 0.4326, 0.9037], ["O", 0.4535, 0.0611, 0.5912], ["O", 0.1203, 0.4786, 0.5802], ["Lu", 0.9083, 0.0978, 0.7519], ["O", 0.983, 0.019, 0.6012], ["O", 0.1629, 0.6218, 0.8585], ["Ta", 0.4663, 0.0678, 0.7581], ["O", 0.2905, 0.6597, 0.4956], ["Ta", 0.8644, 0.7753, 0.7774], ["Ta", 0.8198, 0.4473, 0.7103], ["O", 0.9877, 0.0505, 0.5089], ["O", 0.4008, 0.2192, 0.8912], ["O", 0.8836, 0.1041, 0.6727], ["Ta", 0.1549, 0.6629, 0.7857], ["O", 0.7242, 0.7573, 0.6097], ["Lu", 0.3803, 0.2499, 0.8279], ["Ta", 0.7943, 0.4194, 0.8796], ["O", 0.997, 0.7234, 0.8095], ["O", 0.7215, 0.0088, 0.5499], ["O", 0.6046, 0.7429, 0.6807], ["O", 0.3652, 0.3581, 0.467], ["O", 0.9319, 0.3139, 0.8722], ["O", 0.724, 0.1786, 0.6072], ["Lu", 0.0969, 0.8198, 0.6997], ["Ta", 0.2784, 0.5939, 0.905], ["Lu", 0.0865, 0.4488, 0.7238], ["Ta", 0.5488, 0.7331, 0.6257], ["Lu", 0.1982, 0.9722, 0.8072], ["O", 0.2228, 0.3265, 0.7114], ["O", 0.2957, 0.384, 0.6295], ["O", 0.6885, 0.5568, 0.859], ["O", 0.6523, 0.8085, 0.8945], ["Lu", 0.5526, 0.5595, 0.7015], ["O", 0.2037, 0.9934, 0.5491], ["Lu", 0.2346, 0.2419, 0.9235], ["Ta", 0.0542, 0.0699, 0.6534], ["O", 0.9491, 0.5294, 0.6838], ["Lu", 0.5731, 0.1456, 0.9057], ["O", 0.855, 0.9343, 0.7786], ["O", 0.5348, 0.8025, 0.5607], ["O", 0.537, 0.1564, 0.8079], ["O", 0.5487, 0.5001, 0.4934], ["O", 0.4708, 0.221, 0.7264], ["Ta", 0.441, 0.0247, 0.6528], ["Ta", 0.3095, 0.9216, 0.8982], ["Lu", 0.3846, 0.9176, 0.555], ["O", 0.4313, 0.5853, 0.8866], ["O", 0.5458, 0.6049, 0.7736], ["O", 0.6919, 0.2928, 0.8866], ["O", 0.5198, 0.3933, 0.813], ["O", 0.2721, 0.7671, 0.9141], ["O", 0.7384, 0.2236, 0.5121], ["Ta", 0.7338, 0.1698, 0.6693], ["O", 0.0464, 0.7073, 0.5485], ["Ta", 0.4062, 0.4982, 0.7891], ["O", 0.7323, 0.5064, 0.9376], ["O", 0.5556, 0.6729, 0.9748], ["O", 0.1363, 0.2324, 0.8623], ["Ta", 0.1364, 0.1329, 0.5297], ["O", 0.9325, 0.3377, 0.7339], ["Lu", 0.0914, 0.425, 0.8524], ["O", 0.9083, 0.0546, 0.8904], ["O", 0.434, 0.8635, 0.631], ["Ta", 0.1646, 0.3276, 0.5969], ["Ta", 0.975, 0.157, 0.8513], ["Lu", 0.9981, 0.698, 0.8839], ["O", 0.4436, 0.6126, 0.6464], ["O", 0.0312, 0.2367, 0.5603], ["O", 0.5657, 0.5822, 0.5837], ["O", 0.1728, 0.9546, 0.6451], ["O", 0.8283, 0.5863, 0.7589], ["O", 0.0478, 0.085, 0.8017], ["Ta", 0.4536, 0.4613, 0.6023], ["Ta", 0.3713, 0.309, 0.6886], ["O", 0.0801, 0.222, 0.96], ["O", 0.8482, 0.1801, 0.8116], ["O", 0.3516, 0.352, 0.9822], ["O", 0.9106, 0.7765, 0.7185], ["O", 0.7242, 0.1606, 0.733], ["O", 0.1723, 0.9827, 0.874], ["Lu", 0.6016, 0.6371, 0.9129], ["O", 0.5521, 0.1956, 0.9683], ["O", 0.664, 0.7225, 0.4946], ["O", 0.6743, 0.4306, 0.7473], ["O", 0.9356, 0.528, 0.8802], ["O", 0.3882, 0.8701, 0.9846], ["O", 0.7091, 0.022, 0.9476], ["O", 0.186, 0.1725, 0.4756], ["O", 0.6838, 0.016, 0.8601], ["O", 0.8611, 0.8744, 0.9737], ["O", 0.3438, 0.5312, 0.5616], ["Lu", 0.8562, 0.1293, 0.5604], ["O", 0.3244, 0.097, 0.7881], ["O", 0.8978, 0.3757, 0.4761], ["O", 0.4684, 0.9809, 0.8973], ["O", 0.3175, 0.6427, 0.7955], ["O", 0.1604, 0.8279, 0.7677], ["O", 0.0837, 0.5053, 0.7885], ["O", 0.0143, 0.7686, 0.6411], ["O", 0.8531, 0.8636, 0.48], ["Lu", 0.548, 0.8897, 0.8412], ["O", 0.0989, 0.2293, 0.6421], ["Ta", 0.7776, 0.9335, 0.8978], ["Lu", 0.8478, 0.6932, 0.66], ["Lu", 0.7196, 0.8309, 0.5478], ["O", 0.5935, 0.0637, 0.6671], ["O", 0.3521, 0.8797, 0.8398], ["O", 0.7249, 0.5523, 0.6745], ["Lu", 0.5833, 0.1596, 0.5551], ["O", 0.3989, 0.4595, 0.7318], ["O", 0.5467, 0.937, 0.7756], ["O", 0.5001, 0.3983, 0.6607], ["O", 0.8773, 0.8282, 0.8716], ["O", 0.2513, 0.2384, 0.5579], ["O", 0.4891, 0.0433, 0.5075], ["O", 0.7837, 0.4126, 0.8174], ["O", 0.098, 0.5289, 0.495], ["Lu", 0.6831, 0.2654, 0.7906], ["O", 0.2626, 0.5825, 0.9655], ["Ta", 0.1777, 0.6126, 0.543], ["O", 0.2579, 0.7561, 0.57], ["O", 0.0489, 0.0097, 0.7108], ["O", 0.0268, 0.7103, 0.9491]]}, "definitions": "The barrier for holes is the channel's valence edge less the insulator's, and that for electrons is the insulator's conduction edge less the channel's. By our own rule, the glass's valence edge passes over one filled level for every 20 anions, which in oxides usually puts it 0.2 to 0.7 eV under the highest, and with nitrogen can put it further. Its conduction edge passes over up to as many empty levels that are spread over fewer than ten atoms.", "run_times": ["r²SCAN and HSE06 on the channel's crystal in our DFT code (8 atoms): 44 s on 16 vCPUs (Intel Xeon).", "melt, quench and vibrations of the glass with PET-MAD, 6 runs (96 atoms): 1,146 to 2,656 s each on 4 vCPUs (AMD EPYC, Intel Xeon).", "r²SCAN relaxation of the glass in our DFT code, 6 runs (96 atoms): 163 to 670 s each on 16 vCPUs (AMD EPYC, Intel Xeon).", "levels of the glass in our DFT code, once with HSE06 and twice with dielectric-dependent PBE0, 6 runs (96 atoms): 315 to 1,113 s each on 16 vCPUs (AMD EPYC, Intel Xeon).", "melt and quench of the insulator on the channel with PET-MAD, 10 runs (224 atoms): 514 to 1,207 s each on 16 vCPUs (AMD EPYC, Intel Xeon).", "r²SCAN relaxation of the stack in our DFT code, 10 runs (224 atoms): 328 to 553 s each on 16 vCPUs (AMD EPYC, Intel Xeon)."]}